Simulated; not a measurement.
{"series": "Core levels of the products of the adsorption of oxidants on bare amorphous InGaZnO₄", "what_changes": "the oxidant", "about": "These values are gathered from the members' own records, and the series may have further members that aren't given here. A pair of members is compared in the methods that have both. The methods disagree on it if two put it in opposite orders, each by more than any stated margin, and it's otherwise too close to tell if one is within that margin. Signs are counted likewise. A percentage is null where the mean size is within the margin. Agreement between methods doesn't show that they're right.", "quantities": [{"quantity": "O 1s binding energy from the clean face's vacuum level, in eV", "methods_and_checks": ["Plane-wave PAW DFT in VASP 6.6.1, as the difference of total energies with and without a core hole, corrected on a surface for the hole's periodic images. Each functional takes the same structure, which r²SCAN+rVV10 in our DFT code relaxed, mostly from a learned potential's proposal. Each element's binding energies are tied to one measured line, so the functionals' agreement on their size shows little, and it's their changes between members that test them. The runs have a frozen core, and on our test molecules r²SCAN's 2p shifts of Al, Si, P and S were on average 6 to 7% larger than all-electron PySCF's, by up to 0.6 eV, and some metals' were off by as large a share or more. A small shift whose initial- and final-state parts nearly cancel can be off by a larger one. A member with unlike atoms of an element gives the sort that its note names. Unless the quantity names an element, that atom can be of another element from one member to the next, as the one that binds comes first. Outside metals each face has its own zero, its vacuum level, so a change of binding energy between faces includes that of their potentials, and spectra wouldn't show it as it stands. Members can differ in their site and coverage, and their own records have the known errors."], "members": [{"member": "H2O", "note": "1s of O in OH, bonded to H, and to Ga and In of the surface; its sort is unchecked against measurements", "r²SCAN": 538.43, "HSE06": 538.52, "PBEsol": 538.33}, {"member": "H2O2", "note": "1s of O in HO2, bonded to O, and to Zn of the surface; its own record has a doubt; its sort is unchecked against measurements. Its energy was slow to settle, probably as electrons drifted into a level that the hole pulls down, so every functional's value may include some or all of that transfer.", "r²SCAN": 538.1, "HSE06": 538.34, "PBEsol": 538.18}], "agreement": {"margin": 0.1, "all methods": {"on_each_member's_sign": {"agree": 2, "disagree": 0}, "on_each_pair's_order": {"agree": 1, "disagree": 0}}, "HSE06 against r²SCAN": {"on_each_member's_sign": {"agree": 2, "disagree": 0}, "on_each_pair's_order": {"agree": 1, "disagree": 0}, "mean_difference": 0.165, "mean_absolute_difference_as_percent_of_the_mean_size": 0.0, "mean_absolute_difference_in_changes_between_members_as_percent_of_their_mean_size": 45.5}, "PBEsol against r²SCAN": {"on_each_member's_sign": {"agree": 2, "disagree": 0}, "on_each_pair's_order": {"agree": 1, "disagree": 0}, "mean_difference": -0.01, "mean_absolute_difference_as_percent_of_the_mean_size": 0.0, "mean_absolute_difference_in_changes_between_members_as_percent_of_their_mean_size": 54.5}}}, {"quantity": "shift of the named atom's line from the free molecule's, in eV", "methods_and_checks": ["Plane-wave PAW DFT in VASP 6.6.1, as the difference of total energies with and without a core hole, corrected on a surface for the hole's periodic images. Each functional takes the same structure, which r²SCAN+rVV10 in our DFT code relaxed, mostly from a learned potential's proposal. Each element's binding energies are tied to one measured line, so the functionals' agreement on their size shows little, and it's their changes between members that test them. The runs have a frozen core, and on our test molecules r²SCAN's 2p shifts of Al, Si, P and S were on average 6 to 7% larger than all-electron PySCF's, by up to 0.6 eV, and some metals' were off by as large a share or more. A small shift whose initial- and final-state parts nearly cancel can be off by a larger one. A member with unlike atoms of an element gives the sort that its note names. Unless the quantity names an element, that atom can be of another element from one member to the next, as the one that binds comes first. Outside metals each face has its own zero, its vacuum level, so a change of binding energy between faces includes that of their potentials, and spectra wouldn't show it as it stands. Members can differ in their site and coverage, and their own records have the known errors."], "members": [{"member": "H2O", "note": "1s of O in OH, bonded to H, and to Ga and In of the surface; counted from free H2O's O bonded to 2 H; its sort is unchecked against measurements", "r²SCAN": -1.47, "HSE06": -1.38, "PBEsol": -1.57}, {"member": "H2O2", "note": "1s of O in HO2, bonded to O, and to Zn of the surface; counted from free H2O2's O bonded to H and O; its own record has a doubt; its sort is unchecked against measurements. Its energy was slow to settle, probably as electrons drifted into a level that the hole pulls down, so every functional's value may include some or all of that transfer.", "r²SCAN": -2.78, "HSE06": -2.55, "PBEsol": -2.79}], "agreement": {"margin": 0.1, "all methods": {"on_each_member's_sign": {"agree": 2, "disagree": 0}, "on_each_pair's_order": {"agree": 1, "disagree": 0}}, "HSE06 against r²SCAN": {"on_each_member's_sign": {"agree": 2, "disagree": 0}, "on_each_pair's_order": {"agree": 1, "disagree": 0}, "mean_difference": 0.16, "mean_absolute_difference_as_percent_of_the_mean_size": 7.5, "mean_absolute_difference_in_changes_between_members_as_percent_of_their_mean_size": 10.7}, "PBEsol against r²SCAN": {"on_each_member's_sign": {"agree": 2, "disagree": 0}, "on_each_pair's_order": {"agree": 1, "disagree": 0}, "mean_difference": -0.055, "mean_absolute_difference_as_percent_of_the_mean_size": 2.6, "mean_absolute_difference_in_changes_between_members_as_percent_of_their_mean_size": 6.9}}}, {"quantity": "shift from the substrate's own line, of a surface atom that the species has changed, in eV", "methods_and_checks": ["Plane-wave PAW DFT in VASP 6.6.1, as the difference of total energies with and without a core hole, corrected on a surface for the hole's periodic images. Each functional takes the same structure, which r²SCAN+rVV10 in our DFT code relaxed, mostly from a learned potential's proposal. Each element's binding energies are tied to one measured line, so the functionals' agreement on their size shows little, and it's their changes between members that test them. The runs have a frozen core, and on our test molecules r²SCAN's 2p shifts of Al, Si, P and S were on average 6 to 7% larger than all-electron PySCF's, by up to 0.6 eV, and some metals' were off by as large a share or more. A small shift whose initial- and final-state parts nearly cancel can be off by a larger one. A member with unlike atoms of an element gives the sort that its note names. Unless the quantity names an element, that atom can be of another element from one member to the next, as the one that binds comes first. Outside metals each face has its own zero, its vacuum level, so a change of binding energy between faces includes that of their potentials, and spectra wouldn't show it as it stands. Members can differ in their site and coverage, and their own records have the known errors."], "members": [{"member": "H2O", "note": "3d5/2 of surface In bonded to 3 O, and to O of the species; its sort is unchecked against measurements", "r²SCAN": 0.79, "HSE06": 0.83, "PBEsol": 0.78}, {"member": "H2O2", "note": "2p3/2 of surface Zn bonded to 3 O, and to O of the species; the mean of 1 at 0.11 and 1 at 0.58 in r²SCAN; its sort is unchecked against measurements", "r²SCAN": 0.35, "HSE06": 0.35, "PBEsol": 0.39}], "agreement": {"margin": 0.1, "all methods": {"on_each_member's_sign": {"agree": 2, "disagree": 0}, "on_each_pair's_order": {"agree": 1, "disagree": 0}}, "HSE06 against r²SCAN": {"on_each_member's_sign": {"agree": 2, "disagree": 0}, "on_each_pair's_order": {"agree": 1, "disagree": 0}, "mean_difference": 0.02, "mean_absolute_difference_as_percent_of_the_mean_size": 3.5, "mean_absolute_difference_in_changes_between_members_as_percent_of_their_mean_size": 9.1}, "PBEsol against r²SCAN": {"on_each_member's_sign": {"agree": 2, "disagree": 0}, "on_each_pair's_order": {"agree": 1, "disagree": 0}, "mean_difference": 0.015, "mean_absolute_difference_as_percent_of_the_mean_size": 4.4, "mean_absolute_difference_in_changes_between_members_as_percent_of_their_mean_size": 11.4}}}]}